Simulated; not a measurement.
{"formula": "Li2ZrTeO6", "space_group": "R3", "property": "relaxed structure and formation energy", "method": {"name": "r²SCAN", "program": "dft", "known_error": "On oxides and halides in our tests, it missed measured formation enthalpies by 0.07 eV per atom and volumes by 1% on average. Its competing phases and elements may have used any of our builds. Put on one zero, their energies agreed within 0.13 meV per atom in nine of ten, but about one magnetic run in fifty ended in another state."}, "notes": ["The values with spin–orbit coupling rest on a further run, with no atom moved. All the others leave it out.", "The hull is built from a list of measured and predicted phases of these elements, in the same method. Most of those were relaxed by a learned potential and then loosely by DFT, which in a few left the potential's cell as it was.", "In our tests the cohesive energies of 22 transition metals missed by 0.4 eV per atom on average, and a compound carries its elements' errors in proportion.", "A label such as Li1 counts that element's sites, in the structure's order.", "Our list of phases has no other structure of this formula, so none was compared.", "The gap in r²SCAN is typically 20 to 30% too narrow, by our tests."], "caution": "Some of these results are doubtful; see the notes after them.", "values": {"formation_energy_eV_per_atom": -2.301, "energy_above_hull_meV_per_atom": 0, "cohesive_energy_eV_per_atom": 5.12, "band_gap_eV": 3.74, "gap_is_direct": false, "least_direct_gap_eV": 4.08, "density_g_per_cm3": 5.1, "volume_Å3_per_atom": 10.71, "magnetic_order": "none", "formation_energy_with_spin_orbit_eV_per_atom": -2.294, "band_gap_with_spin_orbit_eV": 3.75, "least_direct_gap_with_spin_orbit_eV": 4.09, "dimensions_of_bonding": 3, "is_polar": true, "nearest_neighbours_Å": {"Te–O": 1.91, "Li–O": 1.99, "Zr–O": 2.05}, "neighbours": {"Li1": "6 O (3 at 1.99 and 3 at 2.43 Å) [LiO₆ octahedron, uneven bonds, angles 66 to 113°]", "Li2": "6 O (3 at 1.99 and 3 at 2.32 Å) [LiO₆ octahedron, uneven bonds, angles 76 to 112°]", "Zr": "6 O (3 at 2.05 and 3 at 2.13 Å) [ZrO₆ octahedron, angles 84 to 95°]", "Te": "6 O (3 at 1.91 and 3 at 1.94 Å) [TeO₆ octahedron, angles 86 to 94°]", "O1": "1 Te at 1.91 Å, 2 Li at 1.99 and 2.32 Å and 1 Zr at 2.13 Å", "O2": "1 Te at 1.94 Å, 2 Li at 1.99 and 2.43 Å and 1 Zr at 2.05 Å"}, "shortest_distances_of_other_pairs_Å": {"Li–Zr": 2.98, "Li–Li": 3.68}, "lowest_mixture_of_other_formulas": [{"formula": "Li2TeO4", "space_group": "P4_122", "share_of_atoms": 0.7, "formation_energy_eV_per_atom": -1.68, "structure_is_from": "the Materials Project"}, {"formula": "ZrO2", "space_group": "P2_1/c", "share_of_atoms": 0.3, "formation_energy_eV_per_atom": -3.742, "structure_is_from": "the Materials Project"}], "energy_above_that_mixture_meV_per_atom": -2}, "measured": ["Measured at an unlisted temperature: a = 5.172 Å and c = 13.847 Å (Archaimbault et al., Materials Chemistry and Physics, 1992; COD 1001502). The relaxed volume is 0.2% larger. In the measured cell, the relaxed fractional coordinates put the farthest atom 0.36 Å from its measured place. One Li atom's 6 nearest O in the measured crystal lie at a mean of 2.13 Å, and in the relaxed one the same atoms lie at a mean of 2.21 Å. One Te atom's 6 nearest O in the measured crystal lie at a mean of 2.00 Å, and in the relaxed one the same atoms lie at a mean of 1.92 Å. Either the calculation or the measurement may be at fault, since published coordinates are often much less sure than the cell.", "The measured optical gap is 4.06 eV, at an unstated temperature, taken here to be of the form with space group R3 (quoted by Wang et al., Dalton Transactions, 2022).", "Measured: band gap 4.08 eV.", "Measured: volume 10.70 Å³/atom (diffraction).", "Measured: volume 10.69 Å³/atom (diffraction)."], "structure": {"cell": {"a": 5.167, "c": 13.898}, "sites": [["Li", "3a", 0, 0, 0], ["Li", "3a", 0, 0, 0.5111], ["Zr", "3a", 0, 0, 0.7254], ["Te", "3a", 0, 0, 0.2211], ["O", "9b", 0.0359, 0.7083, 0.2951], ["O", "9b", 0.048, 0.3608, 0.8025]], "relaxed_in": "r²SCAN", "before_relaxation": {"source": "a measured one from the Crystallography Open Database", "space_group": "R3", "cell": {"a": 5.172, "c": 13.847}, "sites": [["Li", "3a", 0, 0, 0], ["Li", "3a", 0, 0, 0.47], ["Zr", "3a", 0, 0, 0.703], ["Te", "3a", 0, 0, 0.21], ["O", "9b", 0.038, 0.69, 0.286], ["O", "9b", 0.049, 0.355, 0.787]]}}, "notes_on_the_results": {"notes": ["DFT reaches this structure both by itself and after a learned potential has taken the relaxation's first steps. No distortion of lower symmetry was looked for, except any that an order of spins or orbitals brings, so the crystal may be unstable against one.", "The crystal's relaxation moved far from the starting structure.", "Through its 6 O, Li1 shares a face with 1 Te, edges with 3 Zr, and corners with 6 Li (Li–O–Li 117 to 122°) and 3 Te. Through its 6 O, Li2 shares a face with 1 Zr, edges with 3 Te, and corners with 6 Li (Li–O–Li 117 to 122°) and 3 Zr. Through its 6 O, Zr shares a face with 1 Li, edges with 3 Li, and corners with 3 Li and 6 Te. Through its 6 O, Te shares a face with 1 Li, edges with 3 Li, and corners with 3 Li and 6 Zr.", "The formation energy is relative to bcc Li, ω-Zr (lower in r²SCAN than its usual form), trigonal Te and O₂ molecules.", "The relaxed crystal is itself among the listed phases, one from the Materials Project, and the Materials Project or the COD lists a sample in its space group.", "No moments survive from a start with parallel spins.", "The band gap is indirect, from the zone-boundary point k = (0.5, 0, 0.5) to the zone-boundary point k = (0, 0.5, 1). The least direct gap lies at the zone-boundary point k = (0, 0.5, 1). Here k is in the reciprocal axes of the conventional cell."]}, "run_times": {"relaxation_and_ground_state": ["r²SCAN single point, 4 runs (10 atoms): from 4 s (4×4×4 k-mesh) to 11 s (7×7×7 k-mesh) on 4 vCPUs (AMD EPYC), summing to 29 s.", "r²SCAN relaxation, 2 runs (10 atoms): 9 s (98 k-points, 6 steps) and 10 s (4×4×4 k-mesh, 7 steps) on 4 vCPUs (AMD EPYC).", "r²SCAN single point with band energies, 3 runs (10 atoms, 98 k-points): from 5 s (bands at 29 k-points) to 11 s (bands at 92 k-points) on 4 vCPUs (AMD EPYC), summing to 22 s.", "r²SCAN+SOC single point with band energies (10 atoms, 4×4×4 k-mesh, bands at 10 k-points): 12 s on 4 vCPUs (AMD EPYC).", "Together these used 5.5 vCPU-minutes."]}}